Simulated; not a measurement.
{"material": "V₃Pd on diamond(001)", "family": "contacts to diamond", "design": {"semiconductor": "diamond", "face": "(001)", "contact": "V3Pd", "termination": null}, "name": "V₃Pd on diamond(001)", "semiconductor": "diamond", "semiconductor_face": "(001)", "contact": "V3Pd", "contact_structure": "relaxed from COD 1523039", "contact_space_group": "Pm-3n", "spin": "none, so any magnetic order is left out", "terminating_element": null, "segregated_element": null, "method": "Periodic cells of alternating semiconductor and contact, each with two interfaces and its own orientation of the contact, which takes the strain. The learned potential PET-MAD chose each cell's endings and arrangement. Our DFT code then relaxed all but the semiconductor's middle in r²SCAN (PAW, 480 eV). A barrier joins r²SCAN's Fermi level to the bulk's HSE06 band edges through the electrostatic potential in that middle, with spin–orbit coupling in the valence edge. It and the interface energy are means of the cell's two interfaces. The interface energy is against the bulk semiconductor and the strained contact, whose strain energy is the learned potential's, at the chemical potentials given, which are in the middle of any range that is left free, and against the pure element for any added atoms. That with no reservoir has each cell at the potentials that favour it least, of those that the two crystals allow. A relaxation has settled once its forces are under 0.12 eV/Å and the next step promises under 0.03 eV, or once they are under 0.35 eV/Å and two steps have gained under 0.03 eV.", "check_against_measurements": {"summary": "This method failed its comparison with measurements on such contacts. Against published hole barriers of 38 contacts on bare or terminated diamond, it was 0.62 eV off (root mean square), and 0.31 eV too high on average. The difference between two contacts or terminations was 0.66 eV off, which ties with the 0.67 eV of predicting none. Compounds and interface energies are unchecked. That comparison came before terminated faces were made to keep their order, and a rerun of most of those cases was no better. The calculated gap is 5.30 eV, against a measured 5.47 (as quoted by Baumann and Nemanich, Journal of Applied Physics 83, 2072, 1998). So these values are this method's, and aren't known to be a real contact's.", "properties": {}}, "notes": ["with one cell, the barrier is that of the arrangement found, and another search could give a different one", "every interface is clean and at 0 K; the search lets the outer 3 to 4 Å of each crystal mix, which for a reactive metal can take up most or all of the contact, as that may be only 11 Å thick", "the search is short and can miss the lowest arrangement, and the barriers have no image lowering or band bending", "the k-mesh is shifted to leave out the zone's centre, so states at a band's very edge aren't sampled; a negative barrier means that the Fermi level lies in the band, and its size is rough", "VASP supplied the band edges' small steps from the k-mesh to the true extrema, and the spin–orbit shift"], "electron_barrier_eV": 3.74, "hole_barrier_eV": 1.56, "hse06_band_gap_eV": 5.3, "interface_energy_J_per_m2": 3.23, "interface_energy_with_no_reservoir_J_per_m2": 3.26, "values_are": "means over the cells", "cells_without_a_result": 0, "barrier_standard_error_eV": 0.14, "barrier_standard_error_is": "from the 0.14 eV by which such a contact's cells usually scatter", "chemical_potentials_against_the_elements_eV": {"C": 0.0, "V": -0.09, "Pd": -0.28}, "cells": [{"contact_face": "(100)", "contact_strains_percent": [5.3, 5.3], "area_angstrom2": 25.4, "formula": "C80Pd5V16", "electron_barrier_eV": 3.74, "hole_barrier_eV": 1.56, "interface_energy_J_per_m2": 3.23, "k_mesh": [6, 6, 1], "largest_force_eV_per_angstrom": 0.344, "relaxation_settled": true, "thickest_mixed_layer_angstrom": 0.0, "contact_atoms": 21, "contact_atoms_over_3.6_angstrom_from_the_semiconductors": 13, "structure_from_the_learned_potential": {"lattice_angstrom": [[5.035, 0.0, 0.0], [0.0, 5.035, 0.0], [-0.007, 1.262, 30.019]], "species": ["V", "Pd", "V", "V", "V", "C", "C", "C", "C", "C", "C", "C", "C", "C", "C", "C", "C", "C", "C", "C", "C", "C", "C", "C", "C", "C", "C", "C", "C", "C", "C", "C", "C", "C", "C", "C", "C", "C", "C", "C", "C", "C", "C", "C", "C", "C", "C", "C", "C", "C", "C", "C", "C", "C", "C", "C", "C", "C", "C", "C", "C", "C", "C", "C", "C", "C", "C", "C", "C", "C", "C", "C", "C", "C", "C", "C", "C", "C", "C", "C", "C", "C", "C", "C", "C", "V", "V", "V", "Pd", "V", "Pd", "V", "V", "V", "V", "V", "Pd", "V", "Pd", "V", "V"], "cartesian_positions_angstrom": [[2.521, 3.771, -11.229], [0.0, 3.771, -10.037], [3.781, 1.253, -9.76], [1.251, 1.254, -9.759], [2.518, 3.772, -8.948], [1.253, 0.129, -8.0], [3.775, 0.133, -7.996], [1.259, 2.377, -7.995], [3.778, 2.377, -7.998], [5.033, 2.496, -7.16], [5.034, 0.023, -7.162], [2.512, 0.021, -7.126], [2.52, 2.492, -7.123], [5.036, 3.777, -6.264], [2.514, 3.776, -6.217], [5.038, 1.258, -6.208], [2.524, 1.255, -6.189], [1.25, 3.779, -5.348], [3.78, 3.774, -5.354], [1.258, 1.259, -5.33], [3.786, 1.258, -5.323], [1.257, 2.52, -4.45], [3.779, 2.522, -4.448], [1.257, -0.0, -4.447], [3.779, 5.027, -4.448], [2.518, 2.518, -3.561], [2.518, 0.0, -3.561], [0.0, 2.518, -3.561], [0.0, 0.0, -3.561], [2.518, 3.777, -2.67], [2.518, 1.259, -2.67], [0.0, 3.777, -2.67], [0.0, 1.259, -2.67], [3.777, 1.259, -1.78], [3.777, 3.777, -1.78], [1.259, 1.259, -1.78], [1.259, 3.777, -1.78], [3.777, 2.518, -0.89], [3.777, 5.036, -0.89], [1.259, 2.518, -0.89], [1.259, 5.036, -0.89], [0.0, 0.0, 0.0], [0.0, 2.518, 0.0], [2.518, 0.0, 0.0], [2.518, 2.518, 0.0], [0.0, 1.259, 0.89], [0.0, 3.777, 0.89], [2.518, 1.259, 0.89], [2.518, 3.777, 0.89], [1.259, 3.777, 1.78], [1.259, 1.259, 1.78], [3.777, 3.777, 1.78], [3.777, 1.259, 1.78], [1.259, 0.0, 2.67], [1.259, 2.518, 2.67], [3.777, 0.0, 2.67], [3.777, 2.518, 2.67], [2.518, 2.518, 3.561], [2.518, 0.0, 3.561], [5.036, 2.518, 3.561], [5.036, 0.0, 3.561], [5.038, 1.252, 4.45], [2.515, 3.784, 4.446], [5.023, 3.782, 4.451], [2.509, 1.256, 4.451], [1.254, 1.252, 5.346], [3.774, 1.247, 5.334], [1.254, 3.775, 5.33], [3.766, 3.776, 5.344], [3.773, 2.51, 6.213], [1.248, 2.521, 6.218], [3.77, 5.032, 6.244], [1.246, -0.011, 6.238], [2.512, 2.507, 7.081], [5.026, 2.507, 7.099], [2.506, -0.013, 7.108], [5.028, -0.001, 7.151], [2.504, 3.742, 8.016], [2.508, 1.269, 8.012], [5.026, 3.751, 8.046], [5.024, 1.275, 8.053], [1.244, 3.633, 8.889], [1.246, 1.387, 8.887], [3.767, 1.39, 8.888], [3.769, 3.63, 8.885], [2.51, -0.009, 9.84], [1.244, 2.508, 10.655], [3.769, 2.51, 10.656], [5.027, -0.009, 10.94], [2.512, -0.009, 12.125], [2.508, 2.508, 13.123], [5.028, 1.298, 13.141], [5.026, 3.719, 13.14], [2.508, -0.007, 14.274], [3.803, 2.509, 15.459], [1.216, 2.511, 15.458], [5.025, -0.009, 15.458], [2.513, -0.005, 16.64], [2.51, 2.514, 17.794], [5.029, 1.3, 17.777], [5.029, 3.727, 17.778]]}, "structure_relaxed_in_r2scan": {"lattice_angstrom": [[5.035, 0.0, 0.0], [0.0, 5.035, 0.0], [-0.019, 1.241, 30.064]], "species": ["V", "Pd", "V", "V", "V", "C", "C", "C", "C", "C", "C", "C", "C", "C", "C", "C", "C", "C", "C", "C", "C", "C", "C", "C", "C", "C", "C", "C", "C", "C", "C", "C", "C", "C", "C", "C", "C", "C", "C", "C", "C", "C", "C", "C", "C", "C", "C", "C", "C", "C", "C", "C", "C", "C", "C", "C", "C", "C", "C", "C", "C", "C", "C", "C", "C", "C", "C", "C", "C", "C", "C", "C", "C", "C", "C", "C", "C", "C", "C", "C", "C", "C", "C", "C", "C", "V", "V", "V", "Pd", "V", "Pd", "V", "V", "V", "V", "V", "Pd", "V", "Pd", "V", "V"], "cartesian_positions_angstrom": [[2.525, 3.785, -11.253], [0.007, 3.786, -10.107], [3.763, 1.268, -9.763], [1.284, 1.269, -9.764], [2.524, 3.787, -9.053], [1.266, 0.137, -7.998], [3.774, 0.14, -7.992], [1.269, 2.401, -7.997], [3.783, 2.404, -7.997], [5.044, 2.508, -7.168], [5.041, 0.026, -7.17], [2.516, 0.033, -7.127], [2.526, 2.503, -7.132], [5.037, 3.785, -6.27], [2.523, 3.784, -6.23], [5.038, 1.266, -6.219], [2.524, 1.269, -6.194], [1.259, 3.783, -5.359], [3.783, 3.775, -5.353], [1.26, 1.264, -5.337], [3.784, 1.26, -5.333], [1.259, 2.526, -4.45], [3.78, 2.52, -4.445], [1.256, 0.004, -4.447], [3.777, 5.034, -4.447], [2.518, 2.518, -3.561], [2.518, 0.0, -3.561], [0.0, 2.518, -3.561], [0.0, 0.0, -3.561], [2.518, 3.777, -2.67], [2.518, 1.259, -2.67], [0.0, 3.777, -2.67], [0.0, 1.259, -2.67], [3.777, 1.259, -1.78], [3.777, 3.777, -1.78], [1.259, 1.259, -1.78], [1.259, 3.777, -1.78], [3.777, 2.518, -0.89], [3.777, 5.036, -0.89], [1.259, 2.518, -0.89], [1.259, 5.036, -0.89], [0.0, 0.0, 0.0], [0.0, 2.518, 0.0], [2.518, 0.0, 0.0], [2.518, 2.518, 0.0], [0.0, 1.259, 0.89], [0.0, 3.777, 0.89], [2.518, 1.259, 0.89], [2.518, 3.777, 0.89], [1.259, 3.777, 1.78], [1.259, 1.259, 1.78], [3.777, 3.777, 1.78], [3.777, 1.259, 1.78], [1.259, 0.0, 2.67], [1.259, 2.518, 2.67], [3.777, 0.0, 2.67], [3.777, 2.518, 2.67], [2.518, 2.518, 3.561], [2.518, 0.0, 3.561], [5.036, 2.518, 3.561], [5.036, 0.0, 3.561], [5.032, 1.261, 4.452], [2.517, 3.775, 4.458], [5.031, 3.775, 4.453], [2.517, 1.26, 4.457], [1.253, 1.256, 5.336], [3.778, 1.254, 5.339], [1.254, 3.778, 5.341], [3.779, 3.778, 5.343], [3.782, 2.516, 6.228], [1.255, 2.516, 6.227], [3.781, 5.034, 6.247], [1.25, 0.001, 6.244], [2.518, 2.514, 7.08], [5.037, 2.516, 7.112], [2.515, -0.007, 7.119], [5.034, -0.002, 7.166], [2.517, 3.747, 8.022], [2.515, 1.278, 8.019], [5.032, 3.756, 8.066], [5.032, 1.275, 8.065], [1.261, 3.644, 8.892], [1.261, 1.383, 8.893], [3.769, 1.385, 8.895], [3.77, 3.642, 8.895], [2.514, -0.005, 9.945], [1.274, 2.513, 10.66], [3.75, 2.513, 10.664], [5.03, -0.005, 11.004], [2.509, -0.006, 12.148], [2.508, 2.51, 13.147], [5.026, 1.308, 13.161], [5.026, 3.713, 13.161], [2.507, -0.008, 14.299], [3.808, 2.509, 15.48], [1.204, 2.509, 15.48], [5.024, -0.009, 15.48], [2.506, -0.009, 16.66], [2.506, 2.508, 17.814], [5.024, 1.306, 17.8], [5.024, 3.711, 17.8]]}}], "run_times": ["structure search with the learned potential PET-MAD (101 atoms): 749 s on 16 vCPUs (AMD EPYC).", "r²SCAN relaxation in our DFT code (101 atoms): 154 s on 16 vCPUs (Intel Xeon).", "r²SCAN single point in our DFT code (101 atoms): 166 s on 16 vCPUs (AMD EPYC)."]}